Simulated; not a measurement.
{"formula": "Rb3(CO3)F", "space_group": "R-3c", "property": "band gap under pressure", "method": {"name": "r²SCAN, from cells of slightly less and more volume with the shape and atoms relaxed, at 0 K", "program": "dft", "known_error": "In our tests of r²SCAN on nine mostly stiff crystals without moments, the gap's dE/d ln V was on average 1.0 eV from the measured one and its dE/dP 7 meV per GPa, though a soft crystal's error per GPa can be many times that."}, "notes": ["The remaining notes are on the crystal's structure and ground state.", "The gap in r²SCAN is typically 20 to 30% too narrow, by our tests."], "values": {"gap_slope_with_pressure_meV_per_GPa": 160, "gap_slope_with_log_volume_eV": -4.66, "least_direct_gap_slope_with_log_volume_eV": -4.66, "hydrostatic_bulk_modulus_GPa": 29.1}, "structure": {"cell": {"a": 7.809, "c": 17.018}, "sites": [["Rb", "18e", 0.4283, 0, 0.25], ["C", "6a", 0, 0, 0.25], ["O", "18e", 0.8339, 0, 0.25], ["F", "6b", 0, 0, 0]], "relaxed_in": "r²SCAN", "starting_structure": "a measured one from the Crystallography Open Database"}, "ground_state": {"method": "r²SCAN", "program": "dft", "energy_above_hull_meV_per_atom": 6, "band_gap_eV": 4.24, "magnetic_order": "none"}, "notes_on_the_results": {"notes": ["With 2% less and more volume (steps of 0.02 in ln V), and the shape and atoms relaxed, the pressure changes by +0.62 and −0.54 GPa, which is a bulk modulus of 29.1 GPa. Each 1% of volume changes a by 0.30% and c by 0.40%.", "The r²SCAN gap changes by +94 meV when squeezed and by −92 meV when stretched, so dE/d ln V is −4.66 eV and dE/dP is 160.4 meV per GPa.", "The gap stays direct, so the least direct gap has nearly the same slope."]}, "run_times": {"this_property": ["r²SCAN relaxation in a fixed cell, 7 runs (16 atoms, 5×5×5 k-mesh): from 7 s (1 step) to 10 s (4 steps) on 16 vCPUs (AMD EPYC), summing to 60 s.", "r²SCAN single point with band energies, 3 runs (16 atoms, 50 k-points, bands at 13 k-points): 9 to 10 s each on 4 vCPUs (AMD EPYC), summing to 29 s.", "Together these used 18 vCPU-minutes."]}}